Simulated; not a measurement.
{"formula": "CsGeCl3", "space_group": "R3m", "property": "band gap under pressure", "method": {"name": "r²SCAN+rVV10, from cells of slightly less and more volume with the shape and atoms relaxed, at 0 K", "program": "dft", "known_error": "In our tests of r²SCAN on nine mostly stiff crystals without moments, the gap's dE/d ln V was on average 1.0 eV from the measured one and its dE/dP 7 meV per GPa, though a soft crystal's error per GPa can be many times that."}, "notes": ["The remaining notes are on the crystal's structure and ground state.", "The gap of a halide in r²SCAN+rVV10 is typically 25 to 35% too narrow, by our tests."], "values": {"gap_slope_with_pressure_meV_per_GPa": -491, "gap_slope_with_log_volume_eV": 7.35, "least_direct_gap_slope_with_log_volume_eV": 7.35, "hydrostatic_bulk_modulus_GPa": 15.0}, "structure": {"cell": {"a": 7.573, "c": 9.294}, "sites": [["Cs", "3a", 0, 0, 0], ["Ge", "3a", 0, 0, 0.4859], ["Cl", "9b", 0.1534, 0.8466, 0.3485]], "relaxed_in": "r²SCAN+rVV10", "starting_structure": "a calculated one from the Materials Project"}, "ground_state": {"method": "r²SCAN+rVV10", "program": "dft", "energy_above_hull_meV_per_atom": 0, "band_gap_eV": 1.99, "magnetic_order": "none"}, "notes_on_the_results": {"notes": ["With 2% less and more volume (steps of 0.02 in ln V), and the shape and atoms relaxed, the pressure changes by +0.32 and −0.28 GPa, which is a bulk modulus of 15.0 GPa. Each 1% of volume changes a by 0.33% and c by 0.34%.", "The r²SCAN+rVV10 gap changes by −150 meV when squeezed and by +144 meV when stretched, so dE/d ln V is 7.35 eV and dE/dP is −490.9 meV per GPa.", "The gap stays direct, so the least direct gap has nearly the same slope."]}, "run_times": {"this_property": ["r²SCAN+rVV10 relaxation in a fixed cell, 7 runs (5 atoms, 256 k-points): from 12 s (1 step) to 20 s (3 steps) on 4 vCPUs (AMD EPYC), summing to 1.9 min.", "r²SCAN+rVV10 single point with band energies, 3 runs (5 atoms, 54 k-points): from 6 s (bands at 23 k-points) to 7 s (bands at 27 k-points) on 4 vCPUs (AMD EPYC), summing to 20 s.", "Together these used 8.9 vCPU-minutes."]}}